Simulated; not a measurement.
{"formula": "Rh3Ga", "space_group": "Imm2", "property": "band gap", "method": {"name": "HSE06, without phonons or spin–orbit coupling", "program": "dft", "known_error": "In our tests HSE06 closed several narrow gaps, of up to 0.3 eV, and an optical one of 0.75 eV. A zero can also be false where the real crystal has a lower symmetry."}, "structure": {"cell": {"a": 2.754, "b": 8.584, "c": 4.655}, "sites": [["Rh", "2a", 0, 0, 0], ["Rh", "4d", 0, 0.244, 0.3436], ["Ga", "2b", 0, 0.5, 0.0067]], "relaxed_in": "r²SCAN", "starting_structure": "a calculated one from the Alexandria database"}, "values": {"band_gap_eV": 0.0}, "ground_state": {"method": "r²SCAN", "program": "dft", "energy_above_hull_meV_per_atom": 68, "band_gap_eV": 0.0, "magnetic_order": "none"}, "notes_on_the_results": {"notes": ["The remaining notes are on the crystal's structure and ground state.", "Another structure of this formula, one from the Materials Project in space group I4/mmm, lies 53 meV per atom below the crystal."]}, "run_times": {"this_property": ["HSE06 single point with band energies (4 atoms, 360 k-points, bands at 8 k-points): 28 s on 16 vCPUs (Intel Xeon)."]}}